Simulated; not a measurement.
{"formula": "MoFePt2", "space_group": "I4/mmm", "property": "magnetic ground state among collinear orders", "method": {"name": "r²SCAN", "program": "dft", "known_error": "On metals of V to Ni other than oxides and halides in our tests, it told rightly whether a magnet has a net moment or is an antiferromagnet in 82 of 96, made strong magnets' net moments 14% too large on average, and gave moments to 13 of 22 that have no magnetic order. Its competing phases and elements may have used any of our builds. Put on one zero, their energies agreed within 0.13 meV per atom in nine of ten, but about one magnetic run in fifty ended in another state."}, "notes": ["The moments are spins alone, and a site's is that within a sphere whose radius is about 0.4 of its atom's shortest bond.", "The values with spin–orbit coupling rest on a further run, with no atom moved and the spins started along c. All the others leave it out.", "Moments that are too large can reverse the polarisation's sign, as they do in iron.", "r²SCAN puts the magnetic metals Cr, Fe and Co too low in energy beside many of their compounds, so one that has been made can seem unstable, most of all where that element is among its competing phases.", "In our tests r²SCAN made most magnetic metals' net moments too large, a few by over half. A weak moment can be several times too large, and even a large one may not be real."], "caution": "Some of these results are doubtful; see the notes after them.", "structure": {"cell": {"a": 3.838, "c": 7.889}, "sites": [["Mo", "2a", 0, 0, 0], ["Fe", "2b", 0, 0, 0.5], ["Pt", "4d", 0, 0.5, 0.25]], "relaxed_in": "r²SCAN", "starting_structure": "a calculated one from the Alexandria database"}, "values": {"magnetic_order": "ferrimagnetic", "kind_of_order_is_decided_in_this_method": true, "net_moment_μB_per_formula_unit": 2.0, "magnetisation_T": 0.4, "site_moments_μB": {"Mo": -0.89, "Fe": 3.08, "Pt": 0.04}, "spin_polarisation_at_fermi_level_percent": -30, "with_spin_orbit": {"sizes_of_spin_moments_μB": {"Mo": 0.87, "Fe": 3.08}, "net_spin_moment_μB_per_formula_unit": 2.02}, "without_it_on_the_same_k_points": {"sizes_of_spin_moments_μB": {"Mo": 0.89, "Fe": 3.08}, "net_spin_moment_μB_per_formula_unit": 2.0}, "list_of_orders": [{"order": "parallel spins on Fe with Mo opposed", "energy_meV_per_magnetic_atom": 0}, {"order": "spins opposed in none of the Fe–Fe pairs at 3.84 Å and half at 4.79 Å", "energy_meV_per_magnetic_atom": 46}, {"order": "spins opposed in none of the Fe–Fe pairs at 3.84 Å and all at 4.79 Å", "energy_meV_per_magnetic_atom": 104}, {"order": "spins opposed in all of the Fe–Fe pairs at 3.84 Å and half at 4.79 Å", "energy_meV_per_magnetic_atom": 147}]}, "ground_state": {"method": "r²SCAN", "program": "dft", "energy_above_hull_meV_per_atom": 79}, "notes_on_the_results": {"notes": ["By their coarse meshes of k-points, the list's energies can be several meV off.", "The polarisation is averaged over about 0.1 eV, and is negative since it favours the minority spin.", "This is the lowest state found from seven collinear starts. The list's distances and energies, per Fe, are from rougher runs with fewer k-points, on the structure relaxed from parallel spins. With the two compared states relaxed and with the full k-points, the best other state of short period whose large spins aren't parallel (spins opposed in none of the pairs at 3.84 Å and all at 4.79 Å) lies 104 meV per Fe higher. An order that turns over less often, as with two layers up and two down, or unevenly, as with one spin in four, lies closer to parallel spins, at +43 meV per Fe with the full k-points, but isn't counted as the best other state. The list leaves out further states, from +152 up."]}}